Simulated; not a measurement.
{"formula": "Ba3Bi2TeO9", "space_group": "P-3c1", "property": "relaxed structure and ground state", "method": {"name": "revPBE+D3", "program": "dft", "in_general": "The crystal is relaxed with density functional theory in a plane-wave PAW code, using revPBE+D3, with spin. That is revPBE, a GGA functional, with the D3(BJ) correction for dispersion forces. DFT starts from a learned potential's guess (PET-MAD or PET-OMat) where that lies near the starting structure, and from the starting structure too where the guess goes far. A few collinear magnetic orders are tried wherever a moment survives, and the relaxation keeps the starting symmetry unless such an order lowers it. All this is at 0 K, for perfectly ordered crystals, without zero-point energy, spin–orbit coupling or a Hubbard U.", "caveats": ["Spin–orbit coupling, which is left out, may narrow this gap. In our tests on 266 insulators with bismuth, pooled over methods from PBE and r²SCAN to hybrids and G₀W₀, it took 0.45 eV off the gap in the median, and up to 1.7."]}, "structure": {"cell": {"a": 6.233, "c": 14.832}, "sites": [["Ba", "2a", 0, 0, 0.25], ["Ba", "4d", "1/3", "2/3", 0.0824], ["Bi", "4d", "1/3", "2/3", 0.3332], ["Te", "2b", 0, 0, 0], ["O", "6f", 0.4388, 0, 0.25], ["O", "12g", 0.0715, 0.2874, 0.9241]], "relaxed_in": "revPBE+D3", "starting_structure": "a measured one from the Crystallography Open Database", "before_relaxation": {"space_group": "P-3c1", "cell": {"a": 6.183, "c": 14.864}, "sites": [["Ba", "2a", 0, 0, 0.25], ["Ba", "4d", "1/3", "2/3", 0.081], ["Bi", "4d", "1/3", "2/3", 0.3314], ["Te", "2b", 0, 0, 0], ["O", "6f", 0.4543, 0, 0.25], ["O", "12g", 0.0866, 0.2882, 0.926]]}}, "values": {"volume_Å3_per_atom": 16.63, "density_g_per_cm3": 7.33, "formation_energy_eV_per_atom": -1.944, "band_gap_eV": 2.19, "least_direct_gap_eV": 2.22, "magnetic_order": "none"}, "measured": ["Measured at an unlisted temperature: a = 6.183 Å and c = 14.864 Å (Park and Woodward, International Journal of Inorganic Materials 2, 153, 2000; COD 1521722). The relaxed volume is 1.4% larger. In the measured cell, the relaxed fractional coordinates put every atom within 0.10 Å of its measured place."], "notes_on_the_results": {"notes": ["Relaxed Ba₃Bi₂TeO₉: space group P-3c1, 30 atoms in the primitive cell, 16.63 Å³ per atom, 7.33 g/cm³", "Neighbours: Ba1 has 9 O (3 at 2.74 and 6 at 3.05 Å) [3 more O at 3.50 Å]. Ba2 has 9 O (3 at 2.68, 3 at 3.09 and 3 at 3.15 Å) [3 more O at 3.58 Å]. Bi has 6 O (3 at 2.21 and 3 at 2.49 Å). Te has 6 O at 1.97 Å [TeO₆ octahedron]. O1 has 2 Bi at 2.21 Å (160° apart) and 3 Ba (1 at 2.74 and 2 at 3.09 Å). O2 has 1 Te at 1.97 Å, 1 Bi at 2.49 Å and 3 Ba (1 at 2.68, 1 at 3.05 and 1 at 3.15 Å). The shortest Ba–Bi distance is 3.70 Å.", "Formation energy: −1.944 eV per atom, from bcc Ba (space group Im-3m), rhombohedral Bi (space group R-3m), trigonal Te (space group P3_121) and O₂ molecules.", "Magnetism: no moments survive from a start with parallel spins.", "Band gap (revPBE+D3): 2.19 eV, indirect, from a point near k = (0.01, 0.24, 0.11) to a point near k = (0, 0.35, 0.31). At their nearest, the two edges' k-points lie 0.15 Å⁻¹ apart. The least direct gap is 2.22 eV, at a point near k = (0, 0.31, 0.28). Spin–orbit coupling, which is left out, may narrow this gap. In our tests on 266 insulators with bismuth, pooled over methods from PBE and r²SCAN to hybrids and G₀W₀, it took 0.45 eV off the gap in the median, and up to 1.7. Here k is in the reciprocal axes of the conventional cell."]}, "run_times": {"this_calculation": ["revPBE+D3 single point, 2 runs (30 atoms): 21 s (72 k-points) and 27 s (36 k-points, spin-polarised) on 4 vCPUs (Intel Xeon).", "revPBE+D3 relaxation (30 atoms, 36 k-points, 6 steps): 7 s on 16 vCPUs (AMD EPYC).", "revPBE+D3 single point with band energies, 3 runs (30 atoms, 36 k-points): from 12 s (bands at 35 k-points) to 24 s (bands at 76 k-points) on 16 vCPUs, summing to 49 s.", "revPBE+D3 single point with band energies (30 atoms, 36 k-points, bands at 19 k-points): 18 s on 4 vCPUs (Intel Xeon).", "s-dftd3, D3 dispersion energies at several volumes (30 atoms): 2 s on 4 vCPUs (AMD EPYC).", "Together these used 19 vCPU-minutes."]}}